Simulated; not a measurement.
{"series": "Rh(acac)3* (acac is acetylacetonate, C5H7O2), on the clean faces of conductors", "what_changes": "the face", "about": "These values are gathered from the members' own records, and the series may have further members that aren't given here. A pair of members is compared in the methods that have both. The methods disagree on it if two put it in opposite orders, each by more than any stated margin, and it's otherwise too close to tell if one is within that margin. Signs are counted likewise. A percentage is null where the mean size is within the margin. Agreement between methods doesn't show that they're right.", "quantities": [{"quantity": "the energy of Rh(acac)3(g) → Rh(acac)3*, in eV", "methods_and_checks": ["Plane-wave PAW DFT. rev-vdW-DF2 made the structures and vibrations, from starts that learned potentials proposed, and r²SCAN+rVV10, optB88-vdW and RPBE are single points on those structures. optB88-vdW is close kin to rev-vdW-DF2, so their agreement shows little, and RPBE has no dispersion, so it binds large fragments too weakly. A star marks what is adsorbed. Each fragment is alone in its cell on a clean face, where a film that grows is crowded and rough. Energies are electronic, with no zero-point energy unless they say so. Against 9 binding energies of H, O and small molecules on Ru, Rh and Ir, derived from measurements, the mean absolute error was 0.33 eV (29% of the mean size) in rev-vdW-DF2, 0.49 (43%) in r²SCAN+rVV10, 0.33 (29%) in optB88-vdW and 0.29 (25%) in RPBE. In rev-vdW-DF2, all of them were too strong. RPBE's error is mostly that of NH₃ and two alkanes, which it binds too weakly or not at all. In rev-vdW-DF2, 7 differences between them of over 0.2 eV (0.61 on average) were 25% off, and 100% had the right sign. So rev-vdW-DF2 missed our pass mark (0.2 eV and 25%, with differences under 50% off and 85% right in sign). Trends between faces are barely tested. No measured case had a halogen, a precursor or a large ligand, or was on Mo or a compound. In all 26 whole reactions that were checked against tabulated enthalpies (of metal halides, carbonyls and RuO₄), all four methods put the way from the gaseous precursor to the film too far uphill, by a mean 1.6 to 1.9 eV a molecule (47% to 57% of the mean size). Their spread doesn't show this error, and how it's shared among the steps is unknown."], "members": [{"member": "MnP-type RhSi(011)", "rev-vdW-DF2": -1.7, "r²SCAN+rVV10": -2.1, "optB88-vdW": -1.85, "RPBE": 0.98}, {"member": "Rh(100)", "rev-vdW-DF2": -2.85, "r²SCAN+rVV10": -3.71, "optB88-vdW": -2.92, "RPBE": 0.83}, {"member": "Rh(111)", "rev-vdW-DF2": -2.44, "r²SCAN+rVV10": -3.27, "optB88-vdW": -2.52, "RPBE": 1.55}, {"member": "Rh(211)", "rev-vdW-DF2": -2.83, "r²SCAN+rVV10": -3.49, "optB88-vdW": -2.98, "RPBE": 0.02}, {"member": "RhAl(110)", "rev-vdW-DF2": -1.55, "r²SCAN+rVV10": -2.05, "optB88-vdW": -1.6, "RPBE": 1.96}], "agreement": {"margin": 0.05, "all methods but RPBE": {"on_each_member's_sign": {"agree": 5, "disagree": 0}, "on_each_pair's_order": {"agree": 8, "disagree": 1, "too_close_to_tell": 1}}, "all methods": {"on_each_member's_sign": {"agree": 0, "disagree": 4, "too_close_to_tell": 1}, "on_each_pair's_order": {"agree": 7, "disagree": 2, "too_close_to_tell": 1}}, "r²SCAN+rVV10 against rev-vdW-DF2": {"on_each_member's_sign": {"agree": 5, "disagree": 0}, "on_each_pair's_order": {"agree": 8, "disagree": 0, "too_close_to_tell": 2}, "mean_difference": -0.65, "mean_absolute_difference_as_percent_of_the_mean_size": 28.6, "mean_absolute_difference_in_changes_between_members_as_percent_of_their_mean_size": 33.5}, "optB88-vdW against rev-vdW-DF2": {"on_each_member's_sign": {"agree": 5, "disagree": 0}, "on_each_pair's_order": {"agree": 9, "disagree": 0, "too_close_to_tell": 1}, "mean_difference": -0.1, "mean_absolute_difference_as_percent_of_the_mean_size": 4.4, "mean_absolute_difference_in_changes_between_members_as_percent_of_their_mean_size": 7.5}, "RPBE against rev-vdW-DF2": {"on_each_member's_sign": {"agree": 0, "disagree": 4, "too_close_to_tell": 1}, "on_each_pair's_order": {"agree": 8, "disagree": 1, "too_close_to_tell": 1}, "mean_difference": 3.34, "mean_absolute_difference_as_percent_of_the_mean_size": 147.0, "mean_absolute_difference_in_changes_between_members_as_percent_of_their_mean_size": 92.5}}}]}